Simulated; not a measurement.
{"formula": "Y2Cu3Ag", "space_group": "P4mm", "property": "orbital make-up of the electronic states", "method": {"name": "r²SCAN, with Löwdin's projections of the states", "program": "our DFT code", "known_error": "In our tests on 61 crystals, our DFT code and VASP agreed within 0.05 eV on a centre and 1 point on a share nine times in ten, but another choice of orbitals often changes a share by 10 to 60% of itself, and typically moves a centre by 0.1 eV, or by 0.3 for an early metal's d and 0.7 for a metal's p."}, "notes": ["Our DFT code projects the states on free atoms' orbitals, made orthogonal by Löwdin's method, and our own script averages over energy, so counts and shares are approximate.", "A shell's centre is the mean energy of the middle 80% of its filled states, over all its element's atoms, and its marks are the means around their 10% and 90% points. Its count includes its share of the bonds, so a formally empty shell has one too.", "Energies are from the Fermi level, and states are counted down to −12 eV, or −17 for Y 4d. A shell may have gaps between its marks, so its centre is a mean and needn't be a level. Weight in a distant band can pull a mark far out, and the centre too.", "Densities of states are of both spins, and are converged to about 5%, except beside narrow peaks and in dips. Those at the Fermi level are averaged over about 0.1 eV, so beside a steep edge they take in its tail.", "The rest of the states lies in shells that aren't named, such as most elements' outer s, or in no orbital, as between the atoms. Most metals' empty p shells aren't projected on, so their neighbours' counts and shares take in part of that weight.", "The d shell of Y is wide enough to take in part of the neighbours' states, so its weight in the filled states and at the Fermi level can be too high."], "structure": {"cell": {"a": 3.509, "c": 8.965}, "sites": [["Y", "1a", 0, 0, 0], ["Y", "1b", 0.5, 0.5, 0.4811], ["Cu", "1a", 0, 0, 0.3098], ["Cu", "1a", 0, 0, 0.6596], ["Cu", "1b", 0.5, 0.5, 0.1715], ["Ag", "1b", 0.5, 0.5, 0.8059]], "relaxed_in": "r²SCAN", "starting_structure": "a calculated one from the Open Quantum Materials Database"}, "values": {"filled_shells": {"Y 4d": {"electrons_per_atom": 2.4, "centre_eV": -2.23, "lower_mark_eV": -4.9, "upper_mark_eV": -0.4}, "Cu 3d": {"electrons_per_atom": 9.7, "centre_eV": -3.06, "lower_mark_eV": -3.8, "upper_mark_eV": -2.5}, "Ag 4d": {"electrons_per_atom": 9.7, "centre_eV": -5.4, "lower_mark_eV": -5.8, "upper_mark_eV": -4.3}}, "states_at_the_fermi_level_per_eV_per_atom": 0.38, "mean_states_per_eV_per_atom_in_ranges_from_the_fermi_level": {"−1.5 to 0 eV": 0.4, "−0.3 to 0 eV": 0.36, "0 to 0.3 eV": 0.41, "0 to 1.5 eV": 0.41}, "shares_at_the_fermi_level_percent": {"Y 4d": 56, "Cu 3d": 6, "Ag 4d": 1, "the rest": 37}, "states_at_the_fermi_level_per_eV_per_atom_of_its_element": {"Y 4d": 0.63, "Cu 3d": 0.045, "Ag 4d": 0.024}}, "ground_state": {"method": "r²SCAN", "program": "our DFT code", "energy_above_hull_meV_per_atom": 98, "magnetic_order": "none"}, "notes_on_the_results": {"notes": ["Within 1.5 eV of the Fermi level the density of states, per eV and atom and averaged over about 0.1 eV, is highest (0.56) at +0.90 eV. Within 1.5 eV of the Fermi level it is lowest (0.20) at +0.55 eV."]}, "run_times": {"this_property": ["Our DFT code, r²SCAN single point with density of states (6 atoms, 400 k-points, 2,888-point k-mesh for the density of states): 2.4 min on 4 vCPUs (Intel Xeon)."]}}